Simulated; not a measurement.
{"series": "X• + H₂ → X–H + H (X is the site's own atom), at the dangling bond that H116 leaves in a stack of HfO₂/SiO₂ on Si(001), and in stacks of the same bonding, by the channel's share of Ge", "what_changes": "the channel's share of Ge", "about": "These values are gathered from the members' own records, and the series may have further members that aren't given here. A pair of members is compared in the methods that have both. The methods disagree on it if two put it in opposite orders, each by more than any stated margin, and it's otherwise too close to tell if one is within that margin. Signs are counted likewise. A percentage is null where the mean size is within the margin. Agreement between methods doesn't show that they're right.", "quantities": [{"quantity": "the barrier from the start, in eV", "methods_and_checks": ["Plane-wave PAW DFT, with waves that fade out about a cutoff of 510 eV and end at 561, the one k-point (¼, ¼, ¼) and 0.01 eV of Gaussian smearing. A learned potential proposed each route, and r²SCAN and HSE06 each relaxed its ends and its elastic band, unless a member's note says otherwise. The other hybrids are single points on HSE06's path, and the other functionals on r²SCAN's. Each member has its own lowest route, so the partner atoms can differ, as well as what the series changes. A route has a start and an end. Each is this route's own local minimum, with the reactants or the products side by side, and their lowest form can lie well under it. A site alone was relaxed once from the clean stack's structure, with no search for lower forms. Against 10 measured activation energies of H₂'s reaction with dangling bonds and of the H's loss, with zero-point terms, HSE06 was 0.35 eV off on average (16% of their size). That missed our marks, but beat predicting no change between like cases. The others' mean misses were: HISS 0.36 eV (17%), r²SCAN 0.39 eV (18%). At the Si and Ge of a channel, its barriers counted from H₂ in the gas were on average 0.33 eV too low (21%), and its energies to free an H atom 0.48 eV too high (18%). Some of the measured barriers count from H₂ dissolved in the oxide, which could move that first error by 0.1 eV (6%) either way. Those are all in Si, SiGe, SiC or SiO₂, and no other material's, passivant's or step's energy was checked."], "members": [{"member": "0%: a dangling bond on Si, backed by three Si, with Si", "note": "In HSE06 and r²SCAN the H that is given off ends bonded to Si9, and not as a free atom. In HSE06 and r²SCAN the program warned that an end may lie above its minimum, which would make the barrier from it too low. In HSE06 the path passes a well of at least 0.55 eV, so it is more than one step, and only one of its tops was climbed. In HSE06 the path dips at least 0.55 eV under its end on that side of the top, so the barrier from that dip is higher. In r²SCAN the path passes a well of at least 0.39 eV, so it is more than one step, and only one of its tops was climbed. In r²SCAN the path dips at least 0.39 eV under its end on that side of the top, so the barrier from that dip is higher.", "HSE06": 1.03, "HISS": 1.08, "LC-ωPBE": 1.06, "r²SCAN": 1.0, "r²SCAN+rVV10": 0.99, "RPBE": 1.07}, {"member": "25%: a dangling bond on Si, backed by two Ge and one Si, with Si₀.₇₅Ge₀.₂₅", "note": "In HSE06 and r²SCAN the H that is given off ends bonded to Ge16, and not as a free atom. In HSE06 and r²SCAN the program warned that an end may lie above its minimum, which would make the barrier from it too low. In HSE06 the path passes a well of at least 0.55 eV, so it is more than one step, and only one of its tops was climbed. In HSE06 the path dips at least 0.55 eV under its end on that side of the top, so the barrier from that dip is higher. In r²SCAN the path dips at least 0.13 eV under its end on that side of the top, so the barrier from that dip is higher.", "HSE06": 1.03, "HISS": 1.06, "LC-ωPBE": 1.03, "r²SCAN": 0.99, "r²SCAN+rVV10": 0.98, "RPBE": 1.08}, {"member": "50%: a dangling bond on Si, backed by two Si and one Ge, with Si₀.₅Ge₀.₅", "note": "In HSE06 and r²SCAN the H that is given off ends bonded to Si16, and not as a free atom. In HSE06 the path passes a well of at least 0.28 eV, so it is more than one step, and only one of its tops was climbed. In r²SCAN another route's end, with the products placed otherwise, lies 0.08 eV under this one's, so the barrier from there is that much higher.", "HSE06": 1.02, "HISS": 1.07, "LC-ωPBE": 1.04, "r²SCAN": 0.99, "r²SCAN+rVV10": 0.98, "RPBE": 1.07}], "agreement": {"margin": 0.05, "all methods": {"on_each_member's_sign": {"agree": 3, "disagree": 0}, "on_each_pair's_order": {"agree": 0, "disagree": 0, "too_close_to_tell": 3}}, "HISS against HSE06": {"on_each_member's_sign": {"agree": 3, "disagree": 0}, "on_each_pair's_order": {"agree": 0, "disagree": 0, "too_close_to_tell": 3}, "mean_difference": 0.0433, "mean_absolute_difference_as_percent_of_the_mean_size": 4.2, "mean_absolute_difference_in_changes_between_members_as_percent_of_their_mean_size": null}, "LC-ωPBE against HSE06": {"on_each_member's_sign": {"agree": 3, "disagree": 0}, "on_each_pair's_order": {"agree": 0, "disagree": 0, "too_close_to_tell": 3}, "mean_difference": 0.0167, "mean_absolute_difference_as_percent_of_the_mean_size": 1.6, "mean_absolute_difference_in_changes_between_members_as_percent_of_their_mean_size": null}, "r²SCAN against HSE06": {"on_each_member's_sign": {"agree": 3, "disagree": 0}, "on_each_pair's_order": {"agree": 0, "disagree": 0, "too_close_to_tell": 3}, "mean_difference": -0.0333, "mean_absolute_difference_as_percent_of_the_mean_size": 3.2, "mean_absolute_difference_in_changes_between_members_as_percent_of_their_mean_size": null}, "r²SCAN+rVV10 against HSE06": {"on_each_member's_sign": {"agree": 3, "disagree": 0}, "on_each_pair's_order": {"agree": 0, "disagree": 0, "too_close_to_tell": 3}, "mean_difference": -0.0433, "mean_absolute_difference_as_percent_of_the_mean_size": 4.2, "mean_absolute_difference_in_changes_between_members_as_percent_of_their_mean_size": null}, "RPBE against HSE06": {"on_each_member's_sign": {"agree": 3, "disagree": 0}, "on_each_pair's_order": {"agree": 0, "disagree": 0, "too_close_to_tell": 3}, "mean_difference": 0.0467, "mean_absolute_difference_as_percent_of_the_mean_size": 4.5, "mean_absolute_difference_in_changes_between_members_as_percent_of_their_mean_size": null}}}, {"quantity": "the reverse barrier, in eV", "methods_and_checks": ["Plane-wave PAW DFT, with waves that fade out about a cutoff of 510 eV and end at 561, the one k-point (¼, ¼, ¼) and 0.01 eV of Gaussian smearing. A learned potential proposed each route, and r²SCAN and HSE06 each relaxed its ends and its elastic band, unless a member's note says otherwise. The other hybrids are single points on HSE06's path, and the other functionals on r²SCAN's. Each member has its own lowest route, so the partner atoms can differ, as well as what the series changes. A route has a start and an end. Each is this route's own local minimum, with the reactants or the products side by side, and their lowest form can lie well under it. A site alone was relaxed once from the clean stack's structure, with no search for lower forms. Against 10 measured activation energies of H₂'s reaction with dangling bonds and of the H's loss, with zero-point terms, HSE06 was 0.35 eV off on average (16% of their size). That missed our marks, but beat predicting no change between like cases. The others' mean misses were: HISS 0.36 eV (17%), r²SCAN 0.39 eV (18%). At the Si and Ge of a channel, its barriers counted from H₂ in the gas were on average 0.33 eV too low (21%), and its energies to free an H atom 0.48 eV too high (18%). Some of the measured barriers count from H₂ dissolved in the oxide, which could move that first error by 0.1 eV (6%) either way. Those are all in Si, SiGe, SiC or SiO₂, and no other material's, passivant's or step's energy was checked."], "members": [{"member": "0%: a dangling bond on Si, backed by three Si, with Si", "note": "In HSE06 and r²SCAN the H that is given off ends bonded to Si9, and not as a free atom. In HSE06 and r²SCAN the program warned that an end may lie above its minimum, which would make the barrier from it too low. In HSE06 the path passes a well of at least 0.55 eV, so it is more than one step, and only one of its tops was climbed. In HSE06 the path dips at least 0.55 eV under its end on that side of the top, so the barrier from that dip is higher. In r²SCAN the path passes a well of at least 0.39 eV, so it is more than one step, and only one of its tops was climbed. In r²SCAN the path dips at least 0.39 eV under its end on that side of the top, so the barrier from that dip is higher.", "HSE06": 0.69, "HISS": 0.68, "LC-ωPBE": 0.63, "r²SCAN": 0.68, "r²SCAN+rVV10": 0.66, "RPBE": 0.75}, {"member": "25%: a dangling bond on Si, backed by two Ge and one Si, with Si₀.₇₅Ge₀.₂₅", "note": "In HSE06 and r²SCAN the H that is given off ends bonded to Ge16, and not as a free atom. In HSE06 and r²SCAN the program warned that an end may lie above its minimum, which would make the barrier from it too low. In HSE06 the path passes a well of at least 0.55 eV, so it is more than one step, and only one of its tops was climbed. In HSE06 the path dips at least 0.55 eV under its end on that side of the top, so the barrier from that dip is higher. In r²SCAN the path dips at least 0.13 eV under its end on that side of the top, so the barrier from that dip is higher.", "HSE06": 0.43, "HISS": 0.39, "LC-ωPBE": 0.31, "r²SCAN": 0.42, "r²SCAN+rVV10": 0.4, "RPBE": 0.51}, {"member": "50%: a dangling bond on Si, backed by two Si and one Ge, with Si₀.₅Ge₀.₅", "note": "In HSE06 and r²SCAN the H that is given off ends bonded to Si16, and not as a free atom. In HSE06 the path passes a well of at least 0.28 eV, so it is more than one step, and only one of its tops was climbed. In r²SCAN another route's end, with the products placed otherwise, lies 0.08 eV under this one's, so the barrier from there is that much higher.", "HSE06": 0.79, "HISS": 0.77, "LC-ωPBE": 0.69, "r²SCAN": 0.78, "r²SCAN+rVV10": 0.76, "RPBE": 0.89}], "agreement": {"margin": 0.05, "all methods": {"on_each_member's_sign": {"agree": 3, "disagree": 0}, "on_each_pair's_order": {"agree": 3, "disagree": 0}}, "HISS against HSE06": {"on_each_member's_sign": {"agree": 3, "disagree": 0}, "on_each_pair's_order": {"agree": 3, "disagree": 0}, "mean_difference": -0.0233, "mean_absolute_difference_as_percent_of_the_mean_size": 3.7, "mean_absolute_difference_in_changes_between_members_as_percent_of_their_mean_size": 8.3}, "LC-ωPBE against HSE06": {"on_each_member's_sign": {"agree": 3, "disagree": 0}, "on_each_pair's_order": {"agree": 3, "disagree": 0}, "mean_difference": -0.0933, "mean_absolute_difference_as_percent_of_the_mean_size": 14.7, "mean_absolute_difference_in_changes_between_members_as_percent_of_their_mean_size": 16.7}, "r²SCAN against HSE06": {"on_each_member's_sign": {"agree": 3, "disagree": 0}, "on_each_pair's_order": {"agree": 3, "disagree": 0}, "mean_difference": -0.01, "mean_absolute_difference_as_percent_of_the_mean_size": 1.6, "mean_absolute_difference_in_changes_between_members_as_percent_of_their_mean_size": 0.0}, "r²SCAN+rVV10 against HSE06": {"on_each_member's_sign": {"agree": 3, "disagree": 0}, "on_each_pair's_order": {"agree": 3, "disagree": 0}, "mean_difference": -0.03, "mean_absolute_difference_as_percent_of_the_mean_size": 4.7, "mean_absolute_difference_in_changes_between_members_as_percent_of_their_mean_size": 0.0}, "RPBE against HSE06": {"on_each_member's_sign": {"agree": 3, "disagree": 0}, "on_each_pair's_order": {"agree": 3, "disagree": 0}, "mean_difference": 0.08, "mean_absolute_difference_as_percent_of_the_mean_size": 12.6, "mean_absolute_difference_in_changes_between_members_as_percent_of_their_mean_size": 11.1}}}, {"quantity": "the reaction energy, in eV", "methods_and_checks": ["Plane-wave PAW DFT, with waves that fade out about a cutoff of 510 eV and end at 561, the one k-point (¼, ¼, ¼) and 0.01 eV of Gaussian smearing. A learned potential proposed each route, and r²SCAN and HSE06 each relaxed its ends and its elastic band, unless a member's note says otherwise. The other hybrids are single points on HSE06's path, and the other functionals on r²SCAN's. Each member has its own lowest route, so the partner atoms can differ, as well as what the series changes. A route has a start and an end. Each is this route's own local minimum, with the reactants or the products side by side, and their lowest form can lie well under it. A site alone was relaxed once from the clean stack's structure, with no search for lower forms. Against 10 measured activation energies of H₂'s reaction with dangling bonds and of the H's loss, with zero-point terms, HSE06 was 0.35 eV off on average (16% of their size). That missed our marks, but beat predicting no change between like cases. The others' mean misses were: HISS 0.36 eV (17%), r²SCAN 0.39 eV (18%). At the Si and Ge of a channel, its barriers counted from H₂ in the gas were on average 0.33 eV too low (21%), and its energies to free an H atom 0.48 eV too high (18%). Some of the measured barriers count from H₂ dissolved in the oxide, which could move that first error by 0.1 eV (6%) either way. Those are all in Si, SiGe, SiC or SiO₂, and no other material's, passivant's or step's energy was checked."], "members": [{"member": "0%: a dangling bond on Si, backed by three Si, with Si", "note": "In HSE06 and r²SCAN the H that is given off ends bonded to Si9, and not as a free atom. In HSE06 and r²SCAN the program warned that an end may lie above its minimum, which would make the barrier from it too low. In HSE06 the path passes a well of at least 0.55 eV, so it is more than one step, and only one of its tops was climbed. In HSE06 the path dips at least 0.55 eV under its end on that side of the top, so the barrier from that dip is higher. In r²SCAN the path passes a well of at least 0.39 eV, so it is more than one step, and only one of its tops was climbed. In r²SCAN the path dips at least 0.39 eV under its end on that side of the top, so the barrier from that dip is higher.", "HSE06": 0.34, "HISS": 0.4, "LC-ωPBE": 0.43, "r²SCAN": 0.32, "r²SCAN+rVV10": 0.33, "RPBE": 0.32}, {"member": "25%: a dangling bond on Si, backed by two Ge and one Si, with Si₀.₇₅Ge₀.₂₅", "note": "In HSE06 and r²SCAN the H that is given off ends bonded to Ge16, and not as a free atom. In HSE06 and r²SCAN the program warned that an end may lie above its minimum, which would make the barrier from it too low. In HSE06 the path passes a well of at least 0.55 eV, so it is more than one step, and only one of its tops was climbed. In HSE06 the path dips at least 0.55 eV under its end on that side of the top, so the barrier from that dip is higher. In r²SCAN the path dips at least 0.13 eV under its end on that side of the top, so the barrier from that dip is higher.", "HSE06": 0.6, "HISS": 0.67, "LC-ωPBE": 0.72, "r²SCAN": 0.57, "r²SCAN+rVV10": 0.57, "RPBE": 0.57}, {"member": "50%: a dangling bond on Si, backed by two Si and one Ge, with Si₀.₅Ge₀.₅", "note": "In HSE06 and r²SCAN the H that is given off ends bonded to Si16, and not as a free atom. In HSE06 the path passes a well of at least 0.28 eV, so it is more than one step, and only one of its tops was climbed. In r²SCAN another route's end, with the products placed otherwise, lies 0.08 eV under this one's, so the barrier from there is that much higher.", "HSE06": 0.23, "HISS": 0.3, "LC-ωPBE": 0.35, "r²SCAN": 0.22, "r²SCAN+rVV10": 0.23, "RPBE": 0.18}], "agreement": {"margin": 0.05, "all methods": {"on_each_member's_sign": {"agree": 3, "disagree": 0}, "on_each_pair's_order": {"agree": 3, "disagree": 0}}, "HISS against HSE06": {"on_each_member's_sign": {"agree": 3, "disagree": 0}, "on_each_pair's_order": {"agree": 3, "disagree": 0}, "mean_difference": 0.0667, "mean_absolute_difference_as_percent_of_the_mean_size": 17.1, "mean_absolute_difference_in_changes_between_members_as_percent_of_their_mean_size": 2.7}, "LC-ωPBE against HSE06": {"on_each_member's_sign": {"agree": 3, "disagree": 0}, "on_each_pair's_order": {"agree": 3, "disagree": 0}, "mean_difference": 0.11, "mean_absolute_difference_as_percent_of_the_mean_size": 28.2, "mean_absolute_difference_in_changes_between_members_as_percent_of_their_mean_size": 8.1}, "r²SCAN against HSE06": {"on_each_member's_sign": {"agree": 3, "disagree": 0}, "on_each_pair's_order": {"agree": 3, "disagree": 0}, "mean_difference": -0.02, "mean_absolute_difference_as_percent_of_the_mean_size": 5.1, "mean_absolute_difference_in_changes_between_members_as_percent_of_their_mean_size": 5.4}, "r²SCAN+rVV10 against HSE06": {"on_each_member's_sign": {"agree": 3, "disagree": 0}, "on_each_pair's_order": {"agree": 3, "disagree": 0}, "mean_difference": -0.0133, "mean_absolute_difference_as_percent_of_the_mean_size": 3.4, "mean_absolute_difference_in_changes_between_members_as_percent_of_their_mean_size": 8.1}, "RPBE against HSE06": {"on_each_member's_sign": {"agree": 3, "disagree": 0}, "on_each_pair's_order": {"agree": 3, "disagree": 0}, "mean_difference": -0.0333, "mean_absolute_difference_as_percent_of_the_mean_size": 8.5, "mean_absolute_difference_in_changes_between_members_as_percent_of_their_mean_size": 8.1}}}, {"quantity": "the top's height over the separated reactants, with the site neutral, any molecule in the gas and any carrier at the band edge of the material that each member names, in eV", "methods_and_checks": ["Plane-wave PAW DFT, with waves that fade out about a cutoff of 510 eV and end at 561, the one k-point (¼, ¼, ¼) and 0.01 eV of Gaussian smearing. A learned potential proposed each route, and r²SCAN and HSE06 each relaxed its ends and its elastic band, unless a member's note says otherwise. The other hybrids are single points on HSE06's path, and the other functionals on r²SCAN's. Each member has its own lowest route, so the partner atoms can differ, as well as what the series changes. A route has a start and an end. Each is this route's own local minimum, with the reactants or the products side by side, and their lowest form can lie well under it. A site alone was relaxed once from the clean stack's structure, with no search for lower forms. Against 10 measured activation energies of H₂'s reaction with dangling bonds and of the H's loss, with zero-point terms, HSE06 was 0.35 eV off on average (16% of their size). That missed our marks, but beat predicting no change between like cases. The others' mean misses were: HISS 0.36 eV (17%), r²SCAN 0.39 eV (18%). At the Si and Ge of a channel, its barriers counted from H₂ in the gas were on average 0.33 eV too low (21%), and its energies to free an H atom 0.48 eV too high (18%). Some of the measured barriers count from H₂ dissolved in the oxide, which could move that first error by 0.1 eV (6%) either way. Those are all in Si, SiGe, SiC or SiO₂, and no other material's, passivant's or step's energy was checked."], "members": [{"member": "0%: a dangling bond on Si, backed by three Si, with Si", "note": "In HSE06 and r²SCAN the H that is given off ends bonded to Si9, and not as a free atom. In HSE06 and r²SCAN the program warned that an end may lie above its minimum, which would make the barrier from it too low. In HSE06 the path passes a well of at least 0.55 eV, so it is more than one step, and only one of its tops was climbed. In HSE06 the path dips at least 0.55 eV under its end on that side of the top, so the barrier from that dip is higher. In r²SCAN the path passes a well of at least 0.39 eV, so it is more than one step, and only one of its tops was climbed. In r²SCAN the path dips at least 0.39 eV under its end on that side of the top, so the barrier from that dip is higher.", "HSE06": 1.35, "HISS": 1.36, "LC-ωPBE": 1.35, "r²SCAN": 1.28, "r²SCAN+rVV10": 1.17, "RPBE": 1.67}, {"member": "25%: a dangling bond on Si, backed by two Ge and one Si, with Si₀.₇₅Ge₀.₂₅", "note": "In HSE06 and r²SCAN the H that is given off ends bonded to Ge16, and not as a free atom. In HSE06 and r²SCAN the program warned that an end may lie above its minimum, which would make the barrier from it too low. In HSE06 the path passes a well of at least 0.55 eV, so it is more than one step, and only one of its tops was climbed. In HSE06 the path dips at least 0.55 eV under its end on that side of the top, so the barrier from that dip is higher. In r²SCAN the path dips at least 0.13 eV under its end on that side of the top, so the barrier from that dip is higher.", "HSE06": 1.36, "HISS": 1.34, "LC-ωPBE": 1.33, "r²SCAN": 1.27, "r²SCAN+rVV10": 1.16, "RPBE": 1.7}, {"member": "50%: a dangling bond on Si, backed by two Si and one Ge, with Si₀.₅Ge₀.₅", "note": "In HSE06 and r²SCAN the H that is given off ends bonded to Si16, and not as a free atom. In HSE06 the path passes a well of at least 0.28 eV, so it is more than one step, and only one of its tops was climbed. In r²SCAN another route's end, with the products placed otherwise, lies 0.08 eV under this one's, so the barrier from there is that much higher.", "HSE06": 1.36, "HISS": 1.35, "LC-ωPBE": 1.33, "r²SCAN": 1.28, "r²SCAN+rVV10": 1.17, "RPBE": 1.69}], "agreement": {"margin": 0.05, "all methods": {"on_each_member's_sign": {"agree": 3, "disagree": 0}, "on_each_pair's_order": {"agree": 0, "disagree": 0, "too_close_to_tell": 3}}, "HISS against HSE06": {"on_each_member's_sign": {"agree": 3, "disagree": 0}, "on_each_pair's_order": {"agree": 0, "disagree": 0, "too_close_to_tell": 3}, "mean_difference": -0.00667, "mean_absolute_difference_as_percent_of_the_mean_size": 1.0, "mean_absolute_difference_in_changes_between_members_as_percent_of_their_mean_size": null}, "LC-ωPBE against HSE06": {"on_each_member's_sign": {"agree": 3, "disagree": 0}, "on_each_pair's_order": {"agree": 0, "disagree": 0, "too_close_to_tell": 3}, "mean_difference": -0.02, "mean_absolute_difference_as_percent_of_the_mean_size": 1.5, "mean_absolute_difference_in_changes_between_members_as_percent_of_their_mean_size": null}, "r²SCAN against HSE06": {"on_each_member's_sign": {"agree": 3, "disagree": 0}, "on_each_pair's_order": {"agree": 0, "disagree": 0, "too_close_to_tell": 3}, "mean_difference": -0.08, "mean_absolute_difference_as_percent_of_the_mean_size": 5.9, "mean_absolute_difference_in_changes_between_members_as_percent_of_their_mean_size": null}, "r²SCAN+rVV10 against HSE06": {"on_each_member's_sign": {"agree": 3, "disagree": 0}, "on_each_pair's_order": {"agree": 0, "disagree": 0, "too_close_to_tell": 3}, "mean_difference": -0.19, "mean_absolute_difference_as_percent_of_the_mean_size": 14.0, "mean_absolute_difference_in_changes_between_members_as_percent_of_their_mean_size": null}, "RPBE against HSE06": {"on_each_member's_sign": {"agree": 3, "disagree": 0}, "on_each_pair's_order": {"agree": 0, "disagree": 0, "too_close_to_tell": 3}, "mean_difference": 0.33, "mean_absolute_difference_as_percent_of_the_mean_size": 24.3, "mean_absolute_difference_in_changes_between_members_as_percent_of_their_mean_size": null}}}, {"quantity": "the reaction energy between the separated reactants and products, in eV", "methods_and_checks": ["Plane-wave PAW DFT, with waves that fade out about a cutoff of 510 eV and end at 561, the one k-point (¼, ¼, ¼) and 0.01 eV of Gaussian smearing. A learned potential proposed each route, and r²SCAN and HSE06 each relaxed its ends and its elastic band, unless a member's note says otherwise. The other hybrids are single points on HSE06's path, and the other functionals on r²SCAN's. Each member has its own lowest route, so the partner atoms can differ, as well as what the series changes. A route has a start and an end. Each is this route's own local minimum, with the reactants or the products side by side, and their lowest form can lie well under it. A site alone was relaxed once from the clean stack's structure, with no search for lower forms. Against 10 measured activation energies of H₂'s reaction with dangling bonds and of the H's loss, with zero-point terms, HSE06 was 0.35 eV off on average (16% of their size). That missed our marks, but beat predicting no change between like cases. The others' mean misses were: HISS 0.36 eV (17%), r²SCAN 0.39 eV (18%). At the Si and Ge of a channel, its barriers counted from H₂ in the gas were on average 0.33 eV too low (21%), and its energies to free an H atom 0.48 eV too high (18%). Some of the measured barriers count from H₂ dissolved in the oxide, which could move that first error by 0.1 eV (6%) either way. Those are all in Si, SiGe, SiC or SiO₂, and no other material's, passivant's or step's energy was checked."], "members": [{"member": "0%: a dangling bond on Si, backed by three Si, with Si", "note": "In HSE06 and r²SCAN the H that is given off ends bonded to Si9, and not as a free atom. In HSE06 and r²SCAN the program warned that an end may lie above its minimum, which would make the barrier from it too low. In HSE06 the path passes a well of at least 0.55 eV, so it is more than one step, and only one of its tops was climbed. In HSE06 the path dips at least 0.55 eV under its end on that side of the top, so the barrier from that dip is higher. In r²SCAN the path passes a well of at least 0.39 eV, so it is more than one step, and only one of its tops was climbed. In r²SCAN the path dips at least 0.39 eV under its end on that side of the top, so the barrier from that dip is higher.", "HSE06": 1.23, "HISS": 1.15, "LC-ωPBE": 1.09, "r²SCAN": 1.35, "r²SCAN+rVV10": 1.31, "RPBE": 1.5}, {"member": "25%: a dangling bond on Si, backed by two Ge and one Si, with Si₀.₇₅Ge₀.₂₅", "note": "In HSE06 and r²SCAN the H that is given off ends bonded to Ge16, and not as a free atom. In HSE06 and r²SCAN the program warned that an end may lie above its minimum, which would make the barrier from it too low. In HSE06 the path passes a well of at least 0.55 eV, so it is more than one step, and only one of its tops was climbed. In HSE06 the path dips at least 0.55 eV under its end on that side of the top, so the barrier from that dip is higher. In r²SCAN the path dips at least 0.13 eV under its end on that side of the top, so the barrier from that dip is higher.", "HSE06": 1.21, "HISS": 1.13, "LC-ωPBE": 1.06, "r²SCAN": 1.32, "r²SCAN+rVV10": 1.29, "RPBE": 1.49}, {"member": "50%: a dangling bond on Si, backed by two Si and one Ge, with Si₀.₅Ge₀.₅", "note": "In HSE06 and r²SCAN the H that is given off ends bonded to Si16, and not as a free atom. In HSE06 the path passes a well of at least 0.28 eV, so it is more than one step, and only one of its tops was climbed. In r²SCAN another route's end, with the products placed otherwise, lies 0.08 eV under this one's, so the barrier from there is that much higher.", "HSE06": 1.23, "HISS": 1.14, "LC-ωPBE": 1.07, "r²SCAN": 1.35, "r²SCAN+rVV10": 1.31, "RPBE": 1.52}], "agreement": {"margin": 0.05, "all methods": {"on_each_member's_sign": {"agree": 3, "disagree": 0}, "on_each_pair's_order": {"agree": 0, "disagree": 0, "too_close_to_tell": 3}}, "HISS against HSE06": {"on_each_member's_sign": {"agree": 3, "disagree": 0}, "on_each_pair's_order": {"agree": 0, "disagree": 0, "too_close_to_tell": 3}, "mean_difference": -0.0833, "mean_absolute_difference_as_percent_of_the_mean_size": 6.8, "mean_absolute_difference_in_changes_between_members_as_percent_of_their_mean_size": null}, "LC-ωPBE against HSE06": {"on_each_member's_sign": {"agree": 3, "disagree": 0}, "on_each_pair's_order": {"agree": 0, "disagree": 0, "too_close_to_tell": 3}, "mean_difference": -0.15, "mean_absolute_difference_as_percent_of_the_mean_size": 12.3, "mean_absolute_difference_in_changes_between_members_as_percent_of_their_mean_size": null}, "r²SCAN against HSE06": {"on_each_member's_sign": {"agree": 3, "disagree": 0}, "on_each_pair's_order": {"agree": 0, "disagree": 0, "too_close_to_tell": 3}, "mean_difference": 0.117, "mean_absolute_difference_as_percent_of_the_mean_size": 9.5, "mean_absolute_difference_in_changes_between_members_as_percent_of_their_mean_size": null}, "r²SCAN+rVV10 against HSE06": {"on_each_member's_sign": {"agree": 3, "disagree": 0}, "on_each_pair's_order": {"agree": 0, "disagree": 0, "too_close_to_tell": 3}, "mean_difference": 0.08, "mean_absolute_difference_as_percent_of_the_mean_size": 6.5, "mean_absolute_difference_in_changes_between_members_as_percent_of_their_mean_size": null}, "RPBE against HSE06": {"on_each_member's_sign": {"agree": 3, "disagree": 0}, "on_each_pair's_order": {"agree": 0, "disagree": 0, "too_close_to_tell": 3}, "mean_difference": 0.28, "mean_absolute_difference_as_percent_of_the_mean_size": 22.9, "mean_absolute_difference_in_changes_between_members_as_percent_of_their_mean_size": null}}}]}